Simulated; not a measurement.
{"material": "amorphous SiO₂/largely crystalline HfO₂ with an oxide layer of 75% Dy and 25% Sm", "family": "dipole layers between amorphous silica and largely crystalline hafnia", "design": {"dopant": "Dy", "codopant": "Sm", "share": 25}, "added_cations_1e14_per_cm2": {"Dy": 5.44, "Sm": 1.81}, "method": "Learned potentials made this structure. NEP89 quenched the two films, and PET-MAD relaxed them, and then, with every mass set to 25 u, melted the middle of the stack at 5000 K, held it at 3200 K for 4.5 ps, cooled it to 1400 K in 9 ps and then to 100 K, and relaxed it. r²SCAN in our DFT code at 500 eV (PAW, Γ point, dipole correction) then relaxed it for up to 12 steps, towards 0.12 eV/Å. Atoms tagged 0 stayed where the potentials put them, and those tagged 2 moved as one body. The undoped stacks' and crystalline oxides' values were calculated beforehand in our DFT code, with the same PAW files. A threshold shift is the vacuum step of a blank, which is the same stack with a layer of HfO₂, less this stack's. The learned potential is poor for open 4f shells, so it melted Y in place of Dy, and only the DFT relaxation tells the two apart. There Dy is trivalent, with its 4f electrons held in the core, so their levels are left out of the gap. The learned potential is poor for open 4f shells, so it melted Y in place of Sm, and only the DFT relaxation tells the two apart. There Sm is trivalent, with its 4f electrons held in the core, so their levels are left out of the gap.", "check_against_measurements": "This method missed its check: for six elements, differences between mean shifts were 0.32 V off, where 0.25 was allowed and predicting no change gives 0.44. That supports a large change's direction, and not its size. The other quantities are unchecked. Measured with Dy alone, in other stacks: about −0.25 V from a 1 nm cap, of which an unknown share reached the interface (Van Elshocht et al., Journal of Vacuum Science and Technology B 27, 209, 2009). No measured shift was compared for Sm.", "limits": "There is no silicon channel, gate metal or fixed charge, and the layer was put at the interface by hand. The potentials have no explicit long-range electrostatics. PET-MAD's energies favour large dipoles more than r²SCAN's do, so it probably exaggerates differences between layers. The slab's free faces can set its gap. The melt's height is fixed by an assumed volume for each oxide, which the added thickness mostly repeats.", "note": "This is one small glass. Its step scatters from glass to glass by 0.6 to 1.2 V, depending on the layer, so only the mean of many is a prediction. A state's shares are as our DFT code divides it among the atoms, and another division would give other shares.", "caution": "Some of these results are doubtful; see the notes after them.", "zero_of_the_shifts": "The blank only adds HfO₂ to HfO₂, which should shift nothing, yet its vacuum step lies 0.26 ± 0.05 V from that of the stack with no layer, for an unknown cause. So the zero of these shifts is unsure by about that much, and those from the blank were mostly more negative than the measured ones.", "threshold_shift_of_all_cells_V": {"mean": -0.396, "standard_error": 0.062, "cells": 128, "mean_from_the_stack_with_no_layer": -0.131}, "r2SCAN": {"vacuum_step_hafnia_less_silica_eV": -0.47, "slab_gap_eV": 2.943, "highest_filled_state_shares": {"O": 0.94, "Si": 0.0, "Hf": 0.03, "Dy": 0.03, "Sm": 0.0}, "lowest_empty_state_shares": {"O": 0.48, "Si": 0.51, "Hf": 0.0, "Dy": 0.01, "Sm": 0.0}, "threshold_shift_V": -0.537, "largest_force_left_eV_per_angstrom": 0.271, "dopants": {"Dy": {"effective_coordination_number": 5.0, "oxygen_bond_angstrom": 2.236, "share_of_its_oxygens_on_Si": 0.52, "share_of_its_oxygens_on_Hf": 0.56}, "Sm": {"effective_coordination_number": 5.22, "oxygen_bond_angstrom": 2.321, "share_of_its_oxygens_on_Si": 0.73, "share_of_its_oxygens_on_Hf": 0.18}}, "Si_O_Si_bridges": 39, "oxygens_on_one_Si": 17, "O_O_bonds": 0}, "structure_from_the_learned_potentials": {"cell_angstrom": [10.5, 10.5, 29.0], "elements": "O Si O Si O O O O O O Si O Si O O O O Si O Si O O O Si O O Si O O O O Si Si Si O O Si O Si O O O O O O O Si Si Si O Si O Si Si O Si O O O O Si O Si Si O O O O O O Si O O Hf O O Hf Hf Hf Hf O Hf O O Hf O Hf Hf Hf Hf O Hf O O O Hf O O Hf Hf O O O O O O O O O O O Hf Hf O O O O O Hf O Hf Hf O Hf Hf O O O Hf O O O O O O O Hf O O O O O O O O Dy Sm Dy Dy Dy O O Dy O O Sm O O O Dy O O O O", "tags": "01110011101001001010010001100110000011100011000111010000011110111111101121121222211212222111122112211222212212121121222121121112222112111112121111111111111111111111", "positions_angstrom": [[3.092, 1.121, 7.418], [9.491, 6.844, 11.538], [6.154, 7.418, 11.359], [5.985, 0.748, 10.754], [2.183, 6.984, 5.627], [3.866, 6.94, 7.667], [1.508, 2.263, 9.337], [0.07, 7.051, 10.329], [7.178, 8.865, 9.385], [9.058, 6.115, 8.336], [3.27, 9.88, 10.496], [5.565, 9.463, 7.26], [1.804, 0.98, 8.383], [0.573, 4.654, 9.219], [3.583, 2.873, 5.604], [0.832, 9.074, 6.265], [7.167, 1.29, 9.73], [8.568, 6.41, 6.826], [2.137, 10.233, 9.351], [7.041, 9.083, 7.821], [3.903, 4.361, 7.901], [5.485, 2.05, 11.609], [1.005, 6.893, 7.938], [4.42, 4.039, 6.387], [9.868, 6.897, 5.936], [3.549, 8.346, 10.684], [5.848, 1.852, 15.575], [9.535, 0.22, 5.257], [8.294, 2.97, 7.886], [8.62, 8.222, 11.605], [4.636, 0.206, 10.048], [8.001, 0.454, 5.79], [0.483, 0.132, 5.992], [3.167, 1.306, 5.813], [6.786, 10.088, 5.052], [8.024, 4.979, 6.203], [1.24, 6.896, 13.699], [8.715, 5.47, 11.371], [6.228, 3.522, 11.666], [7.524, 7.674, 7.068], [7.779, 2.079, 5.611], [0.487, 0.898, 7.439], [6.662, 10.043, 11.64], [7.462, 10.219, 18.352], [7.997, 10.326, 7.319], [5.934, 3.531, 6.593], [3.774, 6.914, 6.023], [7.944, 2.711, 9.474], [0.503, 3.284, 10.081], [2.736, 0.009, 11.934], [7.532, 3.424, 6.535], [10.493, 7.015, 18.13], [3.947, 5.738, 8.774], [5.308, 9.598, 5.663], [4.627, 8.132, 5.311], [0.841, 7.464, 6.414], [4.285, 0.281, 5.245], [6.88, 3.763, 10.157], [5.291, 3.167, 14.849], [1.097, 0.175, 13.983], [2.264, 9.748, 13.308], [4.343, 5.45, 5.559], [0.034, 6.16, 9.002], [7.136, 8.583, 10.996], [9.424, 2.766, 10.213], [2.201, 2.537, 14.261], [0.995, 3.526, 11.607], [3.704, 5.619, 10.269], [10.354, 6.475, 12.897], [1.712, 0.873, 5.18], [1.066, 1.568, 14.875], [5.086, 4.534, 12.251], [3.746, 3.145, 21.941], [6.61, 8.326, 18.06], [7.99, 3.188, 18.326], [8.946, 8.391, 23.896], [1.214, 8.464, 18.742], [10.243, 3.14, 23.524], [2.332, 8.392, 22.423], [4.995, 3.14, 23.526], [6.467, 10.14, 22.134], [6.624, 1.622, 18.401], [2.458, 3.009, 18.318], [8.996, 6.64, 21.938], [9.06, 10.127, 19.804], [8.946, 1.393, 23.896], [10.243, 6.64, 23.524], [10.244, 10.139, 23.525], [7.58, 1.39, 22.42], [8.988, 3.389, 16.298], [2.592, 8.42, 20.337], [3.783, 3.006, 19.787], [5.474, 3.542, 18.907], [8.995, 10.139, 21.938], [3.697, 8.393, 23.899], [6.812, 4.978, 18.444], [5.108, 8.597, 19.633], [3.697, 4.897, 23.9], [2.331, 4.894, 22.424], [3.897, 6.807, 19.736], [5.572, 0.473, 14.802], [0.888, 4.891, 23.946], [3.697, 1.394, 23.898], [8.947, 4.892, 23.897], [1.218, 6.642, 22.135], [1.726, 8.255, 12.926], [8.997, 3.141, 21.938], [6.14, 8.39, 23.944], [10.293, 2.62, 17.913], [6.468, 3.14, 22.135], [10.12, 2.347, 14.869], [4.994, 10.14, 23.525], [1.196, 1.304, 18.442], [10.399, 8.42, 20.251], [6.139, 1.39, 23.947], [7.996, 6.7, 18.266], [1.218, 3.141, 22.137], [1.218, 10.142, 22.136], [7.581, 4.89, 22.42], [7.831, 1.439, 20.244], [2.33, 1.392, 22.424], [9.258, 6.692, 19.844], [10.382, 1.339, 20.092], [7.58, 8.391, 22.421], [3.902, 10.131, 19.898], [3.02, 4.92, 20.18], [5.084, 1.197, 19.699], [3.746, 10.142, 21.94], [4.994, 6.64, 23.524], [6.467, 6.64, 22.133], [3.747, 6.643, 21.94], [7.835, 4.957, 20.279], [7.867, 8.383, 20.22], [0.889, 8.391, 23.948], [5.036, 1.543, 17.024], [2.546, 1.329, 20.28], [9.34, 3.072, 19.836], [5.404, 6.398, 18.488], [10.396, 4.852, 19.834], [0.889, 1.39, 23.948], [10.256, 4.832, 16.75], [6.139, 4.889, 23.946], [2.651, 10.07, 18.269], [10.481, 10.043, 18.264], [3.484, 9.442, 14.33], [2.962, 3.699, 12.756], [5.964, 8.772, 14.827], [6.467, 4.912, 14.39], [9.499, 4.056, 12.802], [3.644, 10.496, 16.231], [2.386, 5.758, 13.309], [7.398, 3.471, 12.767], [9.314, 6.672, 16.147], [7.354, 1.964, 16.232], [8.759, 4.829, 14.646], [4.26, 6.88, 12.115], [7.246, 4.794, 16.525], [5.453, 6.826, 14.062], [7.54, 8.117, 16.167], [1.319, 4.975, 18.181], [1.581, 1.084, 16.358], [5.112, 8.952, 16.849], [2.562, 6.881, 18.293], [0.775, 7.116, 15.205]]}, "structure_after_r2SCAN": {"cell_angstrom": [10.5, 10.5, 29.0], "elements": "O Si O Si O O O O O O Si O Si O O O O Si O Si O O O Si O O Si O O O O Si Si Si O O Si O Si O O O O O O O Si Si Si O Si O Si Si O Si O O O O Si O Si Si O O O O O O Si O O Hf O O Hf Hf Hf Hf O Hf O O Hf O Hf Hf Hf Hf O Hf O O O Hf O O Hf Hf O O O O O O O O O O O Hf Hf O O O O O Hf O Hf Hf O Hf Hf O O O Hf O O O O O O O Hf O O O O O O O O Dy Sm Dy Dy Dy O O Dy O O Sm O O O Dy O O O O", "tags": "01110011101001001010010001100110000011100011000111010000011110111111101121121222211212222111122112211222212212121121222121121112222112111112121111111111111111111111", "positions_angstrom": [[3.092, 1.121, 7.418], [9.612, 6.969, 11.702], [6.254, 7.199, 10.904], [6.044, 0.736, 10.74], [2.183, 6.984, 5.627], [3.866, 6.94, 7.667], [1.566, 2.306, 9.275], [0.057, 7.053, 10.362], [7.316, 8.978, 9.362], [9.058, 6.115, 8.336], [3.394, 9.97, 10.394], [5.565, 9.463, 7.26], [1.804, 0.98, 8.383], [0.576, 4.684, 9.165], [3.583, 2.873, 5.604], [0.832, 9.074, 6.265], [7.301, 1.251, 9.802], [8.568, 6.41, 6.826], [2.152, 10.258, 9.357], [7.041, 9.083, 7.821], [3.903, 4.361, 7.901], [5.602, 2.038, 11.622], [1.005, 6.893, 7.938], [4.42, 4.039, 6.387], [9.868, 6.897, 5.936], [3.708, 8.443, 10.524], [6.29, 2.405, 15.558], [9.535, 0.22, 5.257], [8.294, 2.97, 7.886], [8.569, 8.237, 11.643], [4.73, 0.318, 9.9], [8.001, 0.454, 5.79], [0.483, 0.132, 5.992], [3.167, 1.306, 5.813], [6.786, 10.088, 5.052], [8.024, 4.979, 6.203], [1.527, 7.148, 13.677], [8.976, 5.518, 11.776], [6.361, 3.502, 11.711], [7.524, 7.674, 7.068], [7.779, 2.079, 5.611], [0.487, 0.898, 7.439], [6.545, 9.907, 11.622], [7.987, 10.801, 18.232], [7.997, 10.326, 7.319], [5.934, 3.531, 6.593], [3.774, 6.914, 6.023], [8.015, 2.687, 9.48], [0.558, 3.315, 10.008], [2.967, 0.156, 11.832], [7.532, 3.424, 6.535], [11.024, 7.62, 17.965], [3.947, 5.738, 8.774], [5.308, 9.598, 5.663], [4.627, 8.132, 5.311], [0.841, 7.464, 6.414], [4.285, 0.281, 5.245], [7.011, 3.756, 10.197], [5.74, 3.79, 15.008], [1.486, 0.327, 14.01], [2.693, 9.986, 13.29], [4.343, 5.45, 5.559], [0.024, 6.192, 9.015], [7.141, 8.49, 10.896], [9.509, 2.752, 10.187], [2.602, 2.692, 13.967], [1.082, 3.568, 11.509], [3.646, 5.58, 10.268], [10.527, 7.225, 13.025], [1.712, 0.873, 5.18], [1.507, 1.815, 14.755], [5.274, 4.596, 12.207], [4.331, 3.763, 21.794], [7.127, 8.922, 17.862], [8.516, 3.788, 18.194], [9.531, 9.009, 23.748], [1.755, 9.062, 18.611], [10.828, 3.758, 23.377], [2.917, 9.011, 22.276], [5.58, 3.759, 23.378], [7.052, 10.759, 21.986], [7.156, 2.207, 18.34], [2.96, 3.632, 18.166], [9.58, 7.258, 21.791], [9.61, 10.718, 19.665], [9.531, 2.011, 23.748], [10.828, 7.258, 23.376], [10.829, 10.758, 23.377], [8.165, 2.009, 22.273], [9.502, 3.812, 16.205], [3.16, 9.039, 20.195], [4.319, 3.637, 19.62], [6.002, 4.149, 18.7], [9.58, 10.758, 21.791], [4.282, 9.012, 23.752], [7.366, 5.579, 18.265], [5.656, 9.233, 19.435], [4.282, 5.515, 23.752], [2.916, 5.512, 22.277], [4.446, 7.429, 19.587], [6.0, 1.082, 14.699], [1.472, 5.509, 23.799], [4.282, 2.012, 23.751], [9.532, 5.51, 23.749], [1.803, 7.261, 21.988], [2.321, 8.419, 13.005], [9.582, 3.759, 21.79], [6.725, 9.008, 23.796], [10.792, 3.078, 17.743], [7.053, 3.758, 21.988], [10.55, 2.566, 14.744], [5.579, 10.758, 23.378], [1.76, 1.884, 18.321], [10.967, 9.0, 20.122], [6.724, 2.008, 23.799], [8.535, 7.322, 18.112], [1.802, 3.759, 21.989], [1.803, 10.761, 21.988], [8.166, 5.509, 22.273], [8.408, 2.046, 20.099], [2.915, 2.01, 22.277], [9.809, 7.286, 19.693], [10.962, 1.955, 19.975], [8.165, 9.009, 22.273], [4.464, 10.758, 19.76], [3.592, 5.544, 20.028], [5.648, 1.84, 19.66], [4.331, 10.76, 21.793], [5.579, 7.258, 23.377], [7.052, 7.258, 21.986], [4.331, 7.262, 21.792], [8.401, 5.577, 20.112], [8.441, 8.983, 20.096], [1.474, 9.009, 23.8], [5.529, 1.994, 17.004], [3.111, 1.949, 20.125], [9.916, 3.674, 19.682], [5.966, 6.999, 18.374], [10.977, 5.444, 19.637], [1.474, 2.008, 23.801], [10.604, 5.336, 16.746], [6.724, 5.508, 23.799], [3.202, 10.659, 18.144], [11.019, 10.632, 18.15], [4.007, 9.877, 14.204], [3.097, 3.941, 12.423], [6.472, 9.287, 14.524], [6.981, 5.312, 14.217], [9.671, 3.723, 12.795], [4.173, 10.993, 16.088], [2.437, 5.882, 13.126], [7.542, 3.414, 12.796], [9.72, 7.161, 16.07], [7.815, 2.504, 16.167], [9.256, 4.917, 14.464], [4.418, 7.053, 12.098], [7.826, 5.499, 16.331], [5.935, 7.221, 13.821], [8.06, 8.707, 15.976], [1.855, 5.629, 17.931], [2.102, 1.539, 16.24], [5.624, 9.448, 16.642], [3.114, 7.502, 18.144], [1.31, 7.29, 15.241]]}, "notes_on_the_results": {"known_limit": "Where our DFT code holds a lanthanide's 4f shell in the core, it uses pslibrary's PAW files with an added f projector. That projector was set by agreement with VASP, so a repeat in VASP isn't wholly independent. "}, "run_times": ["melt and quench of 2 cells with the learned potential PET-MAD, 64 runs (164 atoms): 2,102 to 5,793 s each on 4 vCPUs (AMD EPYC, Intel Xeon).", "r²SCAN relaxation in our DFT code, 128 runs (164 atoms): 162 to 1,256 s each on 16 vCPUs (AMD EPYC, Intel Xeon).", "HSE06 single point in our DFT code, 4 runs (164 atoms): 432 to 1,277 s each on 16 vCPUs (AMD EPYC, Intel Xeon)."]}